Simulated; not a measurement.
{"formula": "La2Pt4Ge3P", "space_group": "P-4m2", "property": "relaxed structure and formation energy", "method": {"name": "r²SCAN", "program": "our DFT code", "known_error": "On alloys and other crystals with few anions or none in our tests, it missed measured formation enthalpies by 0.05 eV per atom and volumes by 1.5% on average. Its competing phases and elements may have used any of our builds. Put on one zero, their energies agreed within 0.13 meV per atom in nine of ten, but about one magnetic run in fifty ended in another state."}, "notes": ["A learned potential took the relaxation's first steps, and DFT finished it. No distortion of lower symmetry was looked for, except any that an order of spins or orbitals brings, so the crystal may be unstable against one.", "The values with spin–orbit coupling rest on a further run, with no atom moved. All the others leave it out. In our tests on six compounds, our DFT code and VASP differed by 0.01 eV per atom on average in the coupling's effect on the formation energy.", "The hull is built from a list of measured and predicted phases of these elements, in the same method. Most of those were relaxed by a learned potential and then loosely by DFT, which in a few left the potential's cell as it was.", "In our tests the cohesive energies of 22 transition metals missed by 0.4 eV per atom on average, and a compound carries its elements' errors in proportion.", "The states at the Fermi level are averaged over about 0.1 eV.", "A label such as Pt1 counts that element's sites, in the structure's order.", "Our list of phases has no other structure of this formula, so none was compared."], "values": {"formation_energy_eV_per_atom": -1.047, "energy_above_hull_meV_per_atom": 45, "cohesive_energy_eV_per_atom": 5.61, "band_gap_eV": 0.0, "states_at_fermi_level_per_eV_per_atom": 0.57, "unenhanced_sommerfeld_coefficient_mJ_per_K2_per_mol_of_atoms": 1.33, "density_g_per_cm3": 11.32, "volume_Å3_per_atom": 19.17, "magnetic_order": "none", "formation_energy_with_spin_orbit_eV_per_atom": -1.031, "band_gap_with_spin_orbit_eV": 0.0, "states_at_fermi_level_with_spin_orbit_per_eV_per_atom": 0.56, "dimensions_of_bonding": 3, "is_polar": false, "nearest_neighbours_Å": {"Pt–Ge": 2.47, "Pt–P": 2.47, "La–Ge": 3.25}, "neighbours": {"La": "6 Ge (2 at 3.25 and 4 at 3.36 Å), 2 P at 3.25 Å and 9 Pt (4 at 3.35, 4 at 3.38 and 1 at 3.49 Å) [1 more Ge at 3.80 Å]", "Pt1 and Pt2": "4 Ge at 2.55 Å, 4 Pt at 3.13 Å and 4 La at 3.35 Å", "Pt3": "3 Ge (2 at 2.47 and 1 at 2.52 Å), 2 P at 2.47 Å and 5 La (4 at 3.38 and 1 at 3.49 Å)", "Ge1": "4 Pt at 2.47 Å and 4 La at 3.25 Å", "Ge2": "5 Pt (1 at 2.52 and 4 at 2.55 Å) and 4 La at 3.36 Å [1 more La at 3.80 Å]", "P": "4 Pt at 2.47 Å and 4 La at 3.25 Å [distorted PPt₄La₄ triangular dodecahedron]"}, "lowest_mixture_of_other_formulas": [{"formula": "LaPt2Ge2", "space_group": "P2_1/c", "share_of_atoms": 0.75, "formation_energy_eV_per_atom": -1.045, "structure_is_from": "the Materials Project"}, {"formula": "La2Pt4P3", "space_group": "I-4m2", "share_of_atoms": 0.15, "formation_energy_eV_per_atom": -1.27, "structure_is_by_analogy": true}, {"formula": "PtP2", "space_group": "Pa-3", "share_of_atoms": 0.05, "formation_energy_eV_per_atom": -0.794, "structure_is_from": "the Materials Project"}, {"formula": "LaPtP", "space_group": "P6_3/mmc", "share_of_atoms": 0.05, "formation_energy_eV_per_atom": -1.553, "structure_is_from": "the Materials Project"}], "energy_above_that_mixture_meV_per_atom": 45}, "structure": {"cell": {"a": 4.421, "c": 9.809}, "sites": [["La", "2g", 0, 0.5, 0.2568], ["Pt", "1a", 0, 0, 0], ["Pt", "1b", 0.5, 0.5, 0], ["Pt", "2g", 0, 0.5, 0.6126], ["Ge", "1c", 0.5, 0.5, 0.5], ["Ge", "2g", 0, 0.5, 0.8698], ["P", "1d", 0, 0, 0.5]], "relaxed_in": "r²SCAN", "before_relaxation": {"source": "a calculated one from the Alexandria database", "space_group": "P-4m2", "cell": {"a": 4.453, "c": 9.821}, "sites": [["La", "2g", 0, 0.5, 0.2579], ["Pt", "1a", 0, 0, 0], ["Pt", "1b", 0.5, 0.5, 0], ["Pt", "2g", 0, 0.5, 0.6128], ["Ge", "1c", 0.5, 0.5, 0.5], ["Ge", "2g", 0, 0.5, 0.8695], ["P", "1d", 0, 0, 0.5]]}}, "notes_on_the_results": {"notes": ["The formation energy is relative to double hcp La, fcc Pt, diamond Ge and black P (measured enthalpies usually start from red P or else from white P, which lies higher).", "No lower state came from starting with parallel or opposed spins."]}, "run_times": {"relaxation_and_ground_state": ["The learned potential PET-MAD, first guess at the structure, which DFT may not use (10 atoms): 18 s on 4 vCPUs (AMD EPYC).", "Our DFT code, r²SCAN single point, 9 runs (10 atoms): from 9 s (196 k-points, light settings) to 51 s (486 k-points) on 4 vCPUs, summing to 4.9 min.", "Our DFT code, r²SCAN single point, 3 runs (20 atoms, spin-polarised, light settings): from 20 s (98 k-points) to 33 s (128 k-points) on 16 vCPUs, summing to 74 s.", "Our DFT code, r²SCAN relaxation (10 atoms, 196 k-points, 5 steps): 54 s on 4 vCPUs (Intel Xeon).", "Our DFT code, r²SCAN relaxation (10 atoms, 486 k-points, 4 steps): 15 s on 16 vCPUs (Intel Xeon).", "Our DFT code, r²SCAN single point with band energies (10 atoms, 256 k-points, bands at 126 k-points): 16 s on 16 vCPUs (Intel Xeon).", "Our DFT code, r²SCAN single point with density of states (10 atoms, 147 k-points, 1,176-point k-mesh for the density of states): 9 s on 16 vCPUs (AMD EPYC).", "Our DFT code, r²SCAN+SOC single point with density of states (10 atoms, 147 k-points, 1,176-point k-mesh for the density of states): 47 s on 16 vCPUs (Intel Xeon).", "Together these used 67 vCPU-minutes."]}}